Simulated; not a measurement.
{"formula": "FeCoAlSi", "space_group": "F-43m", "property": "magnetic moments under pressure", "method": {"name": "r²SCAN, from cells of slightly less and more volume with the shape and atoms relaxed, at 0 K", "program": "dft", "known_error": "In our tests of r²SCAN on three strongly magnetic metals, the net moment's fall with pressure was within 12% of the measured one in two of them, but three times too small in YFe₂, and in 29 crystals whose d ln m/d ln V was 1 or more, another meta-GGA found no magnetic order in half, and typically differed by a factor of two in the rest."}, "notes": ["The remaining notes are on the crystal's structure and ground state.", "r²SCAN puts the magnetic metals Cr, Fe and Co too low in energy beside many of their compounds, so one that has been made can seem unstable, most of all where that element is among its competing phases.", "r²SCAN can give a metal moments that are too large, or that the real one lacks, and can choose the wrong order."], "caution": "The crystal's structure or ground state is in some doubt; see the notes after the results.", "structure": {"cell": {"a": 5.549}, "sites": [["Fe", "4a", 0, 0, 0], ["Co", "4b", 0.5, 0.5, 0.5], ["Al", "4c", 0.25, 0.25, 0.25], ["Si", "4d", 0.75, 0.75, 0.75]], "relaxed_in": "r²SCAN", "starting_structure": "a calculated one from the Alexandria database"}, "values": {"log_moment_slope_with_log_volume": 10.9, "hydrostatic_bulk_modulus_GPa": 207}, "ground_state": {"method": "r²SCAN", "program": "dft", "energy_above_hull_meV_per_atom": 20, "magnetic_order": "antiferromagnetic"}, "notes_on_the_results": {"notes": ["With 2% less and more volume (steps of 0.02 in ln V), and the shape and atoms relaxed, in the same magnetic order, the pressure changes by +4.43 and −3.83 GPa, which is a bulk modulus of 207 GPa.", "The integral of the spin density's size, which is 0.25 μB per atom, changes by −19.84% when squeezed and by +23.57% when stretched, so d ln m/d ln V is 10.85.", "The remaining notes are on the crystal's structure and ground state.", "In its magnetic order, a distortion strains the crystal by up to 0.7%, which is averaged out in the structure that is given."]}, "run_times": {"this_property": ["r²SCAN relaxation in a fixed cell, 7 runs (8 atoms, 972 k-points, spin-polarised, 1 step): 6 to 21 s each on 16 vCPUs, summing to 93 s."]}}